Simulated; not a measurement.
{"formula": "V6O11", "space_group": "P-1", "property": "vacancy", "of": {"defect": "O vacancy", "charge": 0}, "method": {"name": "r²SCAN+U (U = 1 eV on V) supercell, relaxed in a fixed cell", "program": "dft", "known_error": ""}, "notes": ["Only the neutral defect was calculated, though in a crystal with a gap a charged one may cost less.", "An element's sites are numbered in the order in which the structure lists them.", "The remaining notes are on the crystal's structure and ground state.", "In our tests on oxides, the gap in r²SCAN with a U missed measured ones by 0.5 eV on average, and was about as often too wide as too narrow.", "r²SCAN+U can choose the wrong magnetic order, or give one to a crystal that really has none."], "caution": "The crystal's structure or ground state is in some doubt; see the notes after the results.", "values": {"formation_energy_with_its_atom_put_in_its_element_eV": null, "element_as": null, "change_of_net_moment_muB": null}, "structure": {"cell": {"a": 5.477, "b": 6.959, "c": 9.631, "alpha": 89.21, "beta": 80.3, "gamma": 72.09}, "sites": [["V", "2i", 0.1772, 0.2991, 0.0697], ["V", "2i", 0.192, 0.7963, 0.0646], ["V", "2i", 0.241, 0.3538, 0.4125], ["V", "2i", 0.2378, 0.8563, 0.4219], ["V", "2i", 0.2902, 0.9394, 0.7634], ["V", "2i", 0.2996, 0.4245, 0.7482], ["O", "2i", 0.009, 0.5945, 0.1093], ["O", "2i", 0.0617, 0.9168, 0.2453], ["O", "2i", 0.0944, 0.1407, 0.471], ["O", "2i", 0.1246, 0.482, 0.6095], ["O", "2i", 0.184, 0.6994, 0.8568], ["O", "2i", 0.205, 0.0471, 0.9715], ["O", "2i", 0.3369, 0.2385, 0.2101], ["O", "2i", 0.366, 0.5771, 0.3457], ["O", "2i", 0.4053, 0.8041, 0.5721], ["O", "2i", 0.4426, 0.1433, 0.705], ["O", "2i", 0.4812, 0.3209, 0.9349]], "relaxed_in": "r²SCAN+U (U = 1 eV on V)", "starting_structure": "a calculated one from the Materials Project"}, "ground_state": {"method": "r²SCAN+U", "program": "dft", "energy_above_hull_meV_per_atom": 0, "magnetic_order": "ferromagnetic"}, "notes_on_the_results": {"notes": ["Its energy isn't settled. It changes how the orbitals are filled over 5.0 Å away, so the supercell has left the crystal's state. In a supercell of 102 atoms that repeats every 10.1 Å, the calculation gave 3.78 eV for the vacancy on O9, against O₂'s fitted energy. Relaxed again without the vacancy, the supercell stays 0.10 eV above the undistorted crystal, so the vacancy is set against the undistorted one, with only 0.05 eV taken off for that. The cell's net moment changed by +2.00 μB. A lone vacancy's energy in this crystal may be very different, so nothing here counts as a value. A learned potential (PET-OMat) gave DFT its first guess.", "The remaining notes are on the crystal's structure and ground state.", "Learned potentials relaxed some other structures of this formula and put them higher, and DFT didn't calculate them, so one may still be lower."]}, "run_times": {"this_property": ["The learned potential PET-OMat, relaxations of a supercell with a vacancy (101 atoms, 11 defect positions): 2.0 min on 16 vCPUs (Intel Xeon).", "r²SCAN+U relaxation in a fixed cell, 43 runs (12 k-points, spin-polarised): from 6.4 min (101 atoms, 7 steps) to 25 min (101 atoms, 24 steps) on 16 vCPUs, summing to 9.8 h.", "r²SCAN+U single point, 5 runs (spin-polarised): from 24 s (34 atoms, 36 k-points) to 13 min (102 atoms, 48 k-points) on 16 vCPUs, summing to 30 min.", "Together these used 165 vCPU-hours.", "Its runs, timed or not, include those on the perfect crystal, but not any shared ones behind its element's energy."]}}